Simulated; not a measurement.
{"material": "amorphous BLaO₃ on GaN", "family": "amorphous insulators on GaN and silicon carbide", "design": {"channel": "GaN", "host": "La", "guest": "B", "share": 0.5, "nitrogen": 0}, "what": "one periodic stack of amorphous BLaO₃ and GaN(0001), with two interfaces", "formula": "Ga120La23B23H18N120O78", "method": "Quenched from the melt with the learned potential PET-MAD, and partly relaxed in r²SCAN with the channel's inner planes held. The barriers use this stack's line-up, HSE06 edges for the channel, and dielectric-dependent PBE0 edges for the vibrating glass. The channel is two mirrored halves, whose backs are capped with hydrogen and face each other across a gap.", "check_against_measurements": {"summary": "Barriers for holes were compared with 18 photoemission values from three groups, mostly of simple oxides on GaN. A change of insulator within one group's values was 0.63 eV off, against 1.03 eV for predicting no change, but among the metal oxides alone it was hardly better than predicting no change. Barriers for electrons failed the same check (1.6 eV off, no better than no change), and oxynitrides, the interface's own dipole and the other properties are unchecked.", "properties": {"barrier for holes": {"bar": "missed, with an error in a change of 0.63 eV, where 0.5 was allowed and predicting no change gives 1.03", "least_change_taken_as_resolved": "0.65 eV"}}, "failed": {"barrier for electrons": "an error in a change of 1.63 eV, against a bar of 0.50 and 1.60 for predicting no change"}}, "known_limit": "Against 12 measured cases on GaN and SiC, ten of this method's conduction edges were within about 0.8 eV, as often high as low. MgO's was about 3 eV too low, and that of an oxide of Al and Ti 1.5 eV too high. So a change in the barrier for electrons between insulators was no better than predicting none.", "caveats": ["By our own rule, a cell is partly crystallised if its cations' strongest Bragg peak is over half a perfect crystal's. Glassy ones have 0.15 to 0.4 of it, and some lie between.", "The hybrid's gaps of these glasses can miss those of real films by about 2 eV either way. Silica's is 9.9 eV against a measured 8.9 (Afanas'ev and Stesmans, 2000), and MgO's barriers on GaN are 2.3 eV for holes and 0.1 for electrons, against a measured 1.2 and 2.8 (Supardan and colleagues, 2019)."], "against_photoemission": "This very pair wasn't compared. In the check's La₂O₃ on GaN, the barrier for holes is 0.97 eV below one group's measured value. This design may miss by another amount.", "quench_ps": 13.8, "partly_crystallised": false, "strongest_bragg_peak_of_the_cations": 0.168, "barriers_ev": {"electrons": 2.421, "holes": 1.197}, "r2scan_gap_at_one_k_point_ev": 2.185, "largest_force_left_ev_angstrom": 0.281, "structure_from_learned_potential": {"lattice_angstrom": [[9.567, 5.524, 0.0], [-9.567, 5.524, 0.0], [0.0, 0.0, 46.494]], "sites_fractional": [["Ga", 0.0036, 0.5024, 0.6021], ["Ga", 0.1667, 0.8307, 0.6023], ["Ga", 0.9944, 0.9905, 0.6048], ["Ga", 0.1716, 0.3353, 0.6015], ["Ga", 0.334, 0.6679, 0.6003], ["Ga", 0.3353, 0.1641, 0.6039], ["Ga", 0.4996, 0.5005, 0.6007], ["Ga", 0.6648, 0.8384, 0.6082], ["Ga", 0.4985, 0.0015, 0.6005], ["Ga", 0.671, 0.3311, 0.6038], ["Ga", 0.8326, 0.6658, 0.6019], ["Ga", 0.8331, 0.1692, 0.6042], ["N", 0.1667, 0.6663, 0.5871], ["N", 0.3295, 0.9982, 0.5885], ["N", 0.1647, 0.1612, 0.5915], ["N", 0.3346, 0.5017, 0.5876], ["N", 0.5023, 0.8352, 0.5896], ["N", 0.503, 0.332, 0.5903], ["N", 0.6661, 0.6717, 0.5905], ["N", 0.8332, 0.0015, 0.5916], ["N", 0.6685, 0.1663, 0.5887], ["N", 0.8347, 0.4998, 0.5897], ["N", 0.0008, 0.8314, 0.5892], ["N", 0.0022, 0.3335, 0.5901], ["Ga", 0.1664, 0.6668, 0.5463], ["Ga", 0.3323, 0.9995, 0.547], ["Ga", 0.1661, 0.1648, 0.5482], ["Ga", 0.3333, 0.5004, 0.5463], ["Ga", 0.5015, 0.8337, 0.5476], ["Ga", 0.5006, 0.3325, 0.5478], ["Ga", 0.6668, 0.6687, 0.548], ["Ga", 0.8327, 0.9998, 0.5488], ["Ga", 0.6675, 0.1671, 0.5472], ["Ga", 0.8335, 0.4999, 0.5475], ["Ga", 0.0006, 0.8335, 0.5474], ["Ga", 0.9999, 0.3332, 0.5477], ["N", 0.0, 0.5, 0.5338], ["N", 0.1667, 0.8333, 0.5338], ["N", 0.0, 0.0, 0.5338], ["N", 0.1667, 0.3333, 0.5338], ["N", 0.3333, 0.6667, 0.5338], ["N", 0.3333, 0.1667, 0.5338], ["N", 0.5, 0.5, 0.5338], ["N", 0.6667, 0.8333, 0.5338], ["N", 0.5, 0.0, 0.5338], ["N", 0.6667, 0.3333, 0.5338], ["N", 0.8333, 0.6667, 0.5338], ["N", 0.8333, 0.1667, 0.5338], ["Ga", 0.0, 0.5, 0.4917], ["Ga", 0.1667, 0.8333, 0.4917], ["Ga", 0.0, 0.0, 0.4917], ["Ga", 0.1667, 0.3333, 0.4917], ["Ga", 0.3333, 0.6667, 0.4917], ["Ga", 0.3333, 0.1667, 0.4917], ["Ga", 0.5, 0.5, 0.4917], ["Ga", 0.6667, 0.8333, 0.4917], ["Ga", 0.5, 0.0, 0.4917], ["Ga", 0.6667, 0.3333, 0.4917], ["Ga", 0.8333, 0.6667, 0.4917], ["Ga", 0.8333, 0.1667, 0.4917], ["N", 0.1667, 0.6667, 0.478], ["N", 0.3333, 1.0, 0.478], ["N", 0.1667, 0.1667, 0.478], ["N", 0.3333, 0.5, 0.478], ["N", 0.5, 0.8333, 0.478], ["N", 0.5, 0.3333, 0.478], ["N", 0.6667, 0.6667, 0.478], ["N", 0.8333, 1.0, 0.478], ["N", 0.6667, 0.1667, 0.478], ["N", 0.8333, 0.5, 0.478], ["N", 0.0, 0.8333, 0.478], ["N", 1.0, 0.3333, 0.478], ["Ga", 0.1667, 0.6667, 0.4359], ["Ga", 0.3333, 1.0, 0.4359], ["Ga", 0.1667, 0.1667, 0.4359], ["Ga", 0.3333, 0.5, 0.4359], ["Ga", 0.5, 0.8333, 0.4359], ["Ga", 0.5, 0.3333, 0.4359], ["Ga", 0.6667, 0.6667, 0.4359], ["Ga", 0.8333, 1.0, 0.4359], ["Ga", 0.6667, 0.1667, 0.4359], ["Ga", 0.8333, 0.5, 0.4359], ["Ga", 0.0, 0.8333, 0.4359], ["Ga", 1.0, 0.3333, 0.4359], ["N", 0.0, 0.5, 0.4221], ["N", 0.1667, 0.8333, 0.4221], ["N", 0.0, 0.0, 0.4221], ["N", 0.1667, 0.3333, 0.4221], ["N", 0.3333, 0.6667, 0.4221], ["N", 0.3333, 0.1667, 0.4221], ["N", 0.5, 0.5, 0.4221], ["N", 0.6667, 0.8333, 0.4221], ["N", 0.5, 0.0, 0.4221], ["N", 0.6667, 0.3333, 0.4221], ["N", 0.8333, 0.6667, 0.4221], ["N", 0.8333, 0.1667, 0.4221], ["Ga", 0.0, 0.5, 0.38], ["Ga", 0.1667, 0.8333, 0.38], ["Ga", 0.0, 0.0, 0.38], ["Ga", 0.1667, 0.3333, 0.38], ["Ga", 0.3333, 0.6667, 0.38], ["Ga", 0.3333, 0.1667, 0.38], ["Ga", 0.5, 0.5, 0.38], ["Ga", 0.6667, 0.8333, 0.38], ["Ga", 0.5, 0.0, 0.38], ["Ga", 0.6667, 0.3333, 0.38], ["Ga", 0.8333, 0.6667, 0.38], ["Ga", 0.8333, 0.1667, 0.38], ["N", 0.1667, 0.6667, 0.3663], ["N", 0.3333, 1.0, 0.3663], ["N", 0.1667, 0.1667, 0.3663], ["N", 0.3333, 0.5, 0.3663], ["N", 0.5, 0.8333, 0.3663], ["N", 0.5, 0.3333, 0.3663], ["N", 0.6667, 0.6667, 0.3663], ["N", 0.8333, 1.0, 0.3663], ["N", 0.6667, 0.1667, 0.3663], ["N", 0.8333, 0.5, 0.3663], ["N", 0.0, 0.8333, 0.3663], ["N", 1.0, 0.3333, 0.3663], ["H", 0.3333, 1.0, 0.3443], ["H", 0.1667, 0.1667, 0.3443], ["H", 0.3333, 0.5, 0.3443], ["H", 0.5, 0.8333, 0.3443], ["H", 0.6667, 0.6667, 0.3443], ["H", 0.6667, 0.1667, 0.3443], ["H", 0.8333, 0.5, 0.3443], ["H", 0.0, 0.8333, 0.3443], ["H", 1.0, 0.3333, 0.3443], ["Ga", 0.0007, 0.4961, 0.9988], ["Ga", 0.1531, 0.8183, 0.0019], ["Ga", 0.0026, 0.9994, 0.0023], ["Ga", 0.1658, 0.3248, 0.9974], ["Ga", 0.3287, 0.6579, 0.9982], ["Ga", 0.3314, 0.1517, 0.9984], ["Ga", 0.4952, 0.4914, 0.0005], ["Ga", 0.6659, 0.8309, 0.0026], ["Ga", 0.4928, 0.987, 0.9983], ["Ga", 0.6684, 0.3357, 0.9986], ["Ga", 0.8331, 0.6708, 0.0029], ["Ga", 0.8324, 0.1649, 0.0074], ["N", 0.1657, 0.6568, 0.0145], ["N", 0.328, 0.986, 0.0137], ["N", 0.1705, 0.163, 0.0133], ["N", 0.3287, 0.4923, 0.0128], ["N", 0.497, 0.8256, 0.0133], ["N", 0.4967, 0.3242, 0.0127], ["N", 0.6603, 0.6607, 0.0148], ["N", 0.8333, 0.9984, 0.0154], ["N", 0.6618, 0.1624, 0.0122], ["N", 0.8341, 0.5011, 0.013], ["N", 0.9971, 0.8336, 0.0165], ["N", 0.0017, 0.3292, 0.0139], ["Ga", 0.1671, 0.6653, 0.0559], ["Ga", 0.3325, 0.9983, 0.0556], ["Ga", 0.1682, 0.1672, 0.0555], ["Ga", 0.3325, 0.4994, 0.0551], ["Ga", 0.4985, 0.832, 0.0556], ["Ga", 0.4991, 0.3319, 0.0553], ["Ga", 0.6654, 0.6652, 0.0566], ["Ga", 0.8337, 0.9988, 0.0575], ["Ga", 0.6639, 0.1661, 0.056], ["Ga", 0.834, 0.5001, 0.0556], ["Ga", 0.0003, 0.8335, 0.0574], ["Ga", 0.0028, 0.3351, 0.0563], ["N", 0.0, 0.5, 0.0696], ["N", 0.1667, 0.8333, 0.0696], ["N", 0.0, 0.0, 0.0696], ["N", 0.1667, 0.3333, 0.0696], ["N", 0.3333, 0.6667, 0.0696], ["N", 0.3333, 0.1667, 0.0696], ["N", 0.5, 0.5, 0.0696], ["N", 0.6667, 0.8333, 0.0696], ["N", 0.5, 0.0, 0.0696], ["N", 0.6667, 0.3333, 0.0696], ["N", 0.8333, 0.6667, 0.0696], ["N", 0.8333, 0.1667, 0.0696], ["Ga", 0.0, 0.5, 0.1117], ["Ga", 0.1667, 0.8333, 0.1117], ["Ga", 0.0, 0.0, 0.1117], ["Ga", 0.1667, 0.3333, 0.1117], ["Ga", 0.3333, 0.6667, 0.1117], ["Ga", 0.3333, 0.1667, 0.1117], ["Ga", 0.5, 0.5, 0.1117], ["Ga", 0.6667, 0.8333, 0.1117], ["Ga", 0.5, 0.0, 0.1117], ["Ga", 0.6667, 0.3333, 0.1117], ["Ga", 0.8333, 0.6667, 0.1117], ["Ga", 0.8333, 0.1667, 0.1117], ["N", 0.1667, 0.6667, 0.1255], ["N", 0.3333, 1.0, 0.1255], ["N", 0.1667, 0.1667, 0.1255], ["N", 0.3333, 0.5, 0.1255], ["N", 0.5, 0.8333, 0.1255], ["N", 0.5, 0.3333, 0.1255], ["N", 0.6667, 0.6667, 0.1255], ["N", 0.8333, 1.0, 0.1255], ["N", 0.6667, 0.1667, 0.1255], ["N", 0.8333, 0.5, 0.1255], ["N", 0.0, 0.8333, 0.1255], ["N", 1.0, 0.3333, 0.1255], ["Ga", 0.1667, 0.6667, 0.1676], ["Ga", 0.3333, 1.0, 0.1676], ["Ga", 0.1667, 0.1667, 0.1676], ["Ga", 0.3333, 0.5, 0.1676], ["Ga", 0.5, 0.8333, 0.1676], ["Ga", 0.5, 0.3333, 0.1676], ["Ga", 0.6667, 0.6667, 0.1676], ["Ga", 0.8333, 1.0, 0.1676], ["Ga", 0.6667, 0.1667, 0.1676], ["Ga", 0.8333, 0.5, 0.1676], ["Ga", 0.0, 0.8333, 0.1676], ["Ga", 1.0, 0.3333, 0.1676], ["N", 0.0, 0.5, 0.1813], ["N", 0.1667, 0.8333, 0.1813], ["N", 0.0, 0.0, 0.1813], ["N", 0.1667, 0.3333, 0.1813], ["N", 0.3333, 0.6667, 0.1813], ["N", 0.3333, 0.1667, 0.1813], ["N", 0.5, 0.5, 0.1813], ["N", 0.6667, 0.8333, 0.1813], ["N", 0.5, 0.0, 0.1813], ["N", 0.6667, 0.3333, 0.1813], ["N", 0.8333, 0.6667, 0.1813], ["N", 0.8333, 0.1667, 0.1813], ["Ga", 0.0, 0.5, 0.2234], ["Ga", 0.1667, 0.8333, 0.2234], ["Ga", 0.0, 0.0, 0.2234], ["Ga", 0.1667, 0.3333, 0.2234], ["Ga", 0.3333, 0.6667, 0.2234], ["Ga", 0.3333, 0.1667, 0.2234], ["Ga", 0.5, 0.5, 0.2234], ["Ga", 0.6667, 0.8333, 0.2234], ["Ga", 0.5, 0.0, 0.2234], ["Ga", 0.6667, 0.3333, 0.2234], ["Ga", 0.8333, 0.6667, 0.2234], ["Ga", 0.8333, 0.1667, 0.2234], ["N", 0.1667, 0.6667, 0.2372], ["N", 0.3333, 1.0, 0.2372], ["N", 0.1667, 0.1667, 0.2372], ["N", 0.3333, 0.5, 0.2372], ["N", 0.5, 0.8333, 0.2372], ["N", 0.5, 0.3333, 0.2372], ["N", 0.6667, 0.6667, 0.2372], ["N", 0.8333, 1.0, 0.2372], ["N", 0.6667, 0.1667, 0.2372], ["N", 0.8333, 0.5, 0.2372], ["N", 0.0, 0.8333, 0.2372], ["N", 1.0, 0.3333, 0.2372], ["H", 0.3333, 1.0, 0.2591], ["H", 0.1667, 0.1667, 0.2591], ["H", 0.3333, 0.5, 0.2591], ["H", 0.5, 0.8333, 0.2591], ["H", 0.6667, 0.6667, 0.2591], ["H", 0.6667, 0.1667, 0.2591], ["H", 0.8333, 0.5, 0.2591], ["H", 0.0, 0.8333, 0.2591], ["H", 1.0, 0.3333, 0.2591], ["O", 0.0367, 0.8321, 0.7602], ["O", 0.9192, 0.4599, 0.7404], ["O", 0.2435, 0.6621, 0.6939], ["B", 0.984, 0.8627, 0.9007], ["O", 0.9497, 0.9672, 0.8992], ["La", 0.6466, 0.9293, 0.7601], ["O", 0.6265, 0.5514, 0.9186], ["O", 0.8417, 0.2079, 0.6438], ["O", 0.0791, 0.7457, 0.9664], ["O", 0.6952, 0.1488, 0.7748], ["B", 0.8829, 0.798, 0.6555], ["O", 0.4445, 0.3221, 0.9239], ["O", 0.3235, 0.1021, 0.9599], ["O", 0.1183, 0.9025, 0.91], ["O", 0.8233, 0.6716, 0.6415], ["B", 0.007, 0.1064, 0.7562], ["O", 0.1199, 0.0801, 0.7531], ["O", 0.4004, 0.0426, 0.6831], ["O", 0.3452, 0.6168, 0.8085], ["O", 0.6497, 0.0204, 0.7118], ["O", 0.1479, 0.4749, 0.7292], ["O", 0.3784, 0.6747, 0.7371], ["O", 0.3439, 0.4196, 0.6832], ["B", 0.9544, 0.8912, 0.8331], ["O", 0.4897, 0.9695, 0.9587], ["O", 0.4195, 0.4736, 0.8621], ["O", 0.6512, 0.8594, 0.6471], ["La", 0.5776, 0.3913, 0.8756], ["B", 0.4113, 0.0722, 0.6547], ["La", 0.9748, 0.6242, 0.8596], ["B", 0.7452, 0.4839, 0.8132], ["La", 0.6158, 0.5433, 0.6829], ["O", 0.9529, 0.9306, 0.6436], ["La", 0.5822, 0.6759, 0.8222], ["O", 0.0939, 0.5084, 0.7773], ["B", 0.3645, 0.0055, 0.8746], ["O", 0.4857, 0.0235, 0.6394], ["O", 0.326, 0.9611, 0.8478], ["La", 0.0839, 0.39, 0.6803], ["La", 0.8701, 0.5654, 0.9361], ["O", 0.1658, 0.7884, 0.6416], ["La", 0.9059, 0.3166, 0.7977], ["O", 0.3845, 0.1232, 0.8882], ["O", 0.1494, 0.2904, 0.9586], ["La", 0.2462, 0.233, 0.8368], ["La", 0.2416, 0.7998, 0.9339], ["B", 0.3224, 0.4423, 0.8838], ["B", 0.0589, 0.5136, 0.7479], ["B", 0.2387, 0.6331, 0.7228], ["O", 0.8814, 0.5176, 0.8098], ["La", 0.5266, 0.7054, 0.9305], ["O", 0.0555, 0.5372, 0.6416], ["O", 0.5648, 0.7257, 0.704], ["O", 0.419, 0.3865, 0.7997], ["B", 0.2209, 0.5375, 0.8234], ["O", 0.6751, 0.3518, 0.9591], ["O", 0.3712, 0.9471, 0.7777], ["B", 0.4941, 0.3117, 0.8038], ["O", 0.3327, 0.539, 0.9032], ["O", 0.8551, 0.7852, 0.6846], ["O", 0.1158, 0.936, 0.7149], ["B", 0.3978, 0.0781, 0.7676], ["O", 0.8935, 0.7244, 0.8946], ["O", 0.7167, 0.8584, 0.9627], ["B", 0.3406, 0.4189, 0.654], ["O", 0.3258, 0.6565, 0.9582], ["O", 0.5463, 0.3368, 0.7012], ["O", 0.7082, 0.3329, 0.6426], ["B", 0.8401, 0.2965, 0.8765], ["B", 0.5371, 0.9401, 0.8829], ["B", 0.4763, 0.6476, 0.7245], ["O", 0.6423, 0.3854, 0.7952], ["O", 0.7123, 0.5396, 0.8366], ["La", 0.843, 0.0035, 0.6874], ["O", 0.8206, 0.718, 0.9638], ["La", 0.2726, 0.4364, 0.7708], ["O", 0.6485, 0.6957, 0.7728], ["O", 0.7926, 0.3885, 0.885], ["O", 0.7356, 0.606, 0.7344], ["La", 0.5355, 0.0648, 0.8192], ["O", 0.8797, 0.0146, 0.7448], ["O", 0.0256, 0.0373, 0.835], ["O", 0.8133, 0.8306, 0.8391], ["O", 0.8291, 0.325, 0.6844], ["O", 0.0217, 0.8168, 0.8283], ["O", 0.3495, 0.1448, 0.6437], ["La", 0.1506, 0.7511, 0.7922], ["O", 0.0719, 0.6053, 0.9074], ["La", 0.6658, 0.2439, 0.7245], ["O", 0.4917, 0.4977, 0.9606], ["La", 0.0961, 0.4143, 0.9243], ["O", 0.9782, 0.4541, 0.9606], ["B", 0.0903, 0.9478, 0.743], ["O", 0.5878, 0.8541, 0.8892], ["O", 0.887, 0.24, 0.8971], ["B", 0.8388, 0.8504, 0.9612], ["La", 0.5335, 0.1591, 0.9327], ["O", 0.6149, 0.0595, 0.8681], ["O", 0.1556, 0.6758, 0.7406], ["O", 0.2126, 0.3565, 0.6405], ["O", 0.9675, 0.9686, 0.9625], ["B", 0.639, 0.6163, 0.7497], ["B", 0.1754, 0.6696, 0.6426], ["O", 0.1514, 0.5997, 0.8348], ["La", 0.9678, 0.688, 0.7166], ["O", 0.4157, 0.1184, 0.7401], ["B", 0.788, 0.2882, 0.6564], ["O", 0.4833, 0.2679, 0.8345], ["O", 0.1638, 0.3923, 0.822], ["La", 0.4673, 0.8576, 0.6769], ["O", 0.2119, 0.3045, 0.886], ["O", 0.0573, 0.1804, 0.6926], ["O", 0.4075, 0.92, 0.893], ["O", 0.8468, 0.2668, 0.8478], ["O", 0.3053, 0.6768, 0.6397], ["O", 0.468, 0.4824, 0.64], ["B", 0.5229, 0.4503, 0.9358], ["O", 0.039, 0.2248, 0.7712], ["La", 0.8284, 0.0269, 0.8653], ["La", 0.2971, 0.173, 0.7009], ["La", 0.1807, 0.1334, 0.9271], ["O", 0.4157, 0.1687, 0.7901], ["O", 0.616, 0.9031, 0.812], ["O", 0.4948, 0.5417, 0.7374]]}, "structure_after_r2scan": {"lattice_angstrom": [[9.567, 5.524, 0.0], [-9.567, 5.524, 0.0], [0.0, 0.0, 46.494]], "sites_fractional": [["Ga", 0.007, 0.5064, 0.603], ["Ga", 0.1692, 0.8344, 0.6021], ["Ga", 0.9974, 0.9954, 0.6054], ["Ga", 0.175, 0.3394, 0.6025], ["Ga", 0.3374, 0.6715, 0.6006], ["Ga", 0.3377, 0.1677, 0.6041], ["Ga", 0.5035, 0.5025, 0.6009], ["Ga", 0.6653, 0.8387, 0.6082], ["Ga", 0.5003, 0.0049, 0.6007], ["Ga", 0.6769, 0.3332, 0.6049], ["Ga", 0.835, 0.6711, 0.6036], ["Ga", 0.8356, 0.1686, 0.6042], ["N", 0.1693, 0.669, 0.5871], ["N", 0.3317, 0.002, 0.5884], ["N", 0.1672, 0.1656, 0.5917], ["N", 0.338, 0.5047, 0.5879], ["N", 0.5042, 0.8389, 0.5894], ["N", 0.5076, 0.3341, 0.5906], ["N", 0.6688, 0.6733, 0.5905], ["N", 0.8348, 0.0014, 0.5913], ["N", 0.6717, 0.1686, 0.5888], ["N", 0.838, 0.505, 0.5906], ["N", 0.0024, 0.835, 0.5897], ["N", 0.0049, 0.3366, 0.5906], ["Ga", 0.1667, 0.667, 0.5465], ["Ga", 0.3326, 1.0, 0.5471], ["Ga", 0.1663, 0.1655, 0.5485], ["Ga", 0.3337, 0.5008, 0.5467], ["Ga", 0.5017, 0.8342, 0.5477], ["Ga", 0.5015, 0.3328, 0.5481], ["Ga", 0.6674, 0.669, 0.5483], ["Ga", 0.8329, 0.9996, 0.5489], ["Ga", 0.6679, 0.1674, 0.5474], ["Ga", 0.8339, 0.5009, 0.5482], ["Ga", 0.0004, 0.8337, 0.5478], ["Ga", 0.0004, 0.3338, 0.5481], ["N", 0.0, 0.5, 0.5338], ["N", 0.1667, 0.8333, 0.5338], ["N", 0.0, 0.0, 0.5338], ["N", 0.1667, 0.3333, 0.5338], ["N", 0.3333, 0.6667, 0.5338], ["N", 0.3333, 0.1667, 0.5338], ["N", 0.5, 0.5, 0.5338], ["N", 0.6667, 0.8333, 0.5338], ["N", 0.5, 0.0, 0.5338], ["N", 0.6667, 0.3333, 0.5338], ["N", 0.8333, 0.6667, 0.5338], ["N", 0.8333, 0.1667, 0.5338], ["Ga", 0.0, 0.5, 0.4917], ["Ga", 0.1667, 0.8333, 0.4917], ["Ga", 0.0, 0.0, 0.4917], ["Ga", 0.1667, 0.3333, 0.4917], ["Ga", 0.3333, 0.6667, 0.4917], ["Ga", 0.3333, 0.1667, 0.4917], ["Ga", 0.5, 0.5, 0.4917], ["Ga", 0.6667, 0.8333, 0.4917], ["Ga", 0.5, 0.0, 0.4917], ["Ga", 0.6667, 0.3333, 0.4917], ["Ga", 0.8333, 0.6667, 0.4917], ["Ga", 0.8333, 0.1667, 0.4917], ["N", 0.1667, 0.6667, 0.478], ["N", 0.3333, 1.0, 0.478], ["N", 0.1667, 0.1667, 0.478], ["N", 0.3333, 0.5, 0.478], ["N", 0.5, 0.8333, 0.478], ["N", 0.5, 0.3333, 0.478], ["N", 0.6667, 0.6667, 0.478], ["N", 0.8333, 1.0, 0.478], ["N", 0.6667, 0.1667, 0.478], ["N", 0.8333, 0.5, 0.478], ["N", 0.0, 0.8333, 0.478], ["N", 1.0, 0.3333, 0.478], ["Ga", 0.1667, 0.6667, 0.4359], ["Ga", 0.3333, 1.0, 0.4359], ["Ga", 0.1667, 0.1667, 0.4359], ["Ga", 0.3333, 0.5, 0.4359], ["Ga", 0.5, 0.8333, 0.4359], ["Ga", 0.5, 0.3333, 0.4359], ["Ga", 0.6667, 0.6667, 0.4359], ["Ga", 0.8333, 1.0, 0.4359], ["Ga", 0.6667, 0.1667, 0.4359], ["Ga", 0.8333, 0.5, 0.4359], ["Ga", 0.0, 0.8333, 0.4359], ["Ga", 1.0, 0.3333, 0.4359], ["N", 0.0, 0.5, 0.4221], ["N", 0.1667, 0.8333, 0.4221], ["N", 0.0, 0.0, 0.4221], ["N", 0.1667, 0.3333, 0.4221], ["N", 0.3333, 0.6667, 0.4221], ["N", 0.3333, 0.1667, 0.4221], ["N", 0.5, 0.5, 0.4221], ["N", 0.6667, 0.8333, 0.4221], ["N", 0.5, 0.0, 0.4221], ["N", 0.6667, 0.3333, 0.4221], ["N", 0.8333, 0.6667, 0.4221], ["N", 0.8333, 0.1667, 0.4221], ["Ga", 0.0, 0.5, 0.38], ["Ga", 0.1667, 0.8333, 0.38], ["Ga", 0.0, 0.0, 0.38], ["Ga", 0.1667, 0.3333, 0.38], ["Ga", 0.3333, 0.6667, 0.38], ["Ga", 0.3333, 0.1667, 0.38], ["Ga", 0.5, 0.5, 0.38], ["Ga", 0.6667, 0.8333, 0.38], ["Ga", 0.5, 0.0, 0.38], ["Ga", 0.6667, 0.3333, 0.38], ["Ga", 0.8333, 0.6667, 0.38], ["Ga", 0.8333, 0.1667, 0.38], ["N", 0.1667, 0.6667, 0.3663], ["N", 0.3333, 1.0, 0.3663], ["N", 0.1667, 0.1667, 0.3663], ["N", 0.3333, 0.5, 0.3663], ["N", 0.5, 0.8333, 0.3663], ["N", 0.5, 0.3333, 0.3663], ["N", 0.6667, 0.6667, 0.3663], ["N", 0.8333, 1.0, 0.3663], ["N", 0.6667, 0.1667, 0.3663], ["N", 0.8333, 0.5, 0.3663], ["N", 0.0, 0.8333, 0.3663], ["N", 1.0, 0.3333, 0.3663], ["H", 0.3333, 1.0, 0.3443], ["H", 0.1667, 0.1667, 0.3443], ["H", 0.3333, 0.5, 0.3443], ["H", 0.5, 0.8333, 0.3443], ["H", 0.6667, 0.6667, 0.3443], ["H", 0.6667, 0.1667, 0.3443], ["H", 0.8333, 0.5, 0.3443], ["H", 0.0, 0.8333, 0.3443], ["H", 1.0, 0.3333, 0.3443], ["Ga", 0.9973, 0.4976, 0.9982], ["Ga", 0.1514, 0.8196, 0.0015], ["Ga", 0.0009, 0.0007, 0.0018], ["Ga", 0.1637, 0.3276, 0.9968], ["Ga", 0.3251, 0.6605, 0.9973], ["Ga", 0.3288, 0.1512, 0.9972], ["Ga", 0.4925, 0.4934, 0.0003], ["Ga", 0.6633, 0.8316, 0.0022], ["Ga", 0.4927, 0.9894, 0.9971], ["Ga", 0.6658, 0.3367, 0.9982], ["Ga", 0.8314, 0.6726, 0.0029], ["Ga", 0.8315, 0.1665, 0.0066], ["N", 0.1627, 0.6578, 0.0144], ["N", 0.3275, 0.9871, 0.0133], ["N", 0.169, 0.1648, 0.0127], ["N", 0.3265, 0.4953, 0.0127], ["N", 0.4953, 0.8276, 0.0129], ["N", 0.4935, 0.3251, 0.0124], ["N", 0.6583, 0.6621, 0.0149], ["N", 0.8314, 0.9994, 0.0152], ["N", 0.6608, 0.1638, 0.0121], ["N", 0.8315, 0.5026, 0.0131], ["N", 0.996, 0.8355, 0.0164], ["N", 0.0001, 0.3311, 0.0138], ["Ga", 0.1667, 0.6652, 0.0556], ["Ga", 0.3325, 0.9984, 0.0551], ["Ga", 0.1683, 0.1675, 0.055], ["Ga", 0.3319, 0.4998, 0.0548], ["Ga", 0.4981, 0.8322, 0.0552], ["Ga", 0.4985, 0.3318, 0.0548], ["Ga", 0.665, 0.6654, 0.0564], ["Ga", 0.8335, 0.999, 0.0571], ["Ga", 0.6636, 0.1661, 0.0556], ["Ga", 0.8337, 0.5003, 0.0553], ["Ga", 0.0002, 0.8338, 0.0572], ["Ga", 0.0027, 0.3353, 0.0559], ["N", 0.0, 0.5, 0.0696], ["N", 0.1667, 0.8333, 0.0696], ["N", 0.0, 0.0, 0.0696], ["N", 0.1667, 0.3333, 0.0696], ["N", 0.3333, 0.6667, 0.0696], ["N", 0.3333, 0.1667, 0.0696], ["N", 0.5, 0.5, 0.0696], ["N", 0.6667, 0.8333, 0.0696], ["N", 0.5, 0.0, 0.0696], ["N", 0.6667, 0.3333, 0.0696], ["N", 0.8333, 0.6667, 0.0696], ["N", 0.8333, 0.1667, 0.0696], ["Ga", 0.0, 0.5, 0.1117], ["Ga", 0.1667, 0.8333, 0.1117], ["Ga", 0.0, 0.0, 0.1117], ["Ga", 0.1667, 0.3333, 0.1117], ["Ga", 0.3333, 0.6667, 0.1117], ["Ga", 0.3333, 0.1667, 0.1117], ["Ga", 0.5, 0.5, 0.1117], ["Ga", 0.6667, 0.8333, 0.1117], ["Ga", 0.5, 0.0, 0.1117], ["Ga", 0.6667, 0.3333, 0.1117], ["Ga", 0.8333, 0.6667, 0.1117], ["Ga", 0.8333, 0.1667, 0.1117], ["N", 0.1667, 0.6667, 0.1255], ["N", 0.3333, 1.0, 0.1255], ["N", 0.1667, 0.1667, 0.1255], ["N", 0.3333, 0.5, 0.1255], ["N", 0.5, 0.8333, 0.1255], ["N", 0.5, 0.3333, 0.1255], ["N", 0.6667, 0.6667, 0.1255], ["N", 0.8333, 1.0, 0.1255], ["N", 0.6667, 0.1667, 0.1255], ["N", 0.8333, 0.5, 0.1255], ["N", 0.0, 0.8333, 0.1255], ["N", 1.0, 0.3333, 0.1255], ["Ga", 0.1667, 0.6667, 0.1676], ["Ga", 0.3333, 1.0, 0.1676], ["Ga", 0.1667, 0.1667, 0.1676], ["Ga", 0.3333, 0.5, 0.1676], ["Ga", 0.5, 0.8333, 0.1676], ["Ga", 0.5, 0.3333, 0.1676], ["Ga", 0.6667, 0.6667, 0.1676], ["Ga", 0.8333, 1.0, 0.1676], ["Ga", 0.6667, 0.1667, 0.1676], ["Ga", 0.8333, 0.5, 0.1676], ["Ga", 0.0, 0.8333, 0.1676], ["Ga", 1.0, 0.3333, 0.1676], ["N", 0.0, 0.5, 0.1813], ["N", 0.1667, 0.8333, 0.1813], ["N", 0.0, 0.0, 0.1813], ["N", 0.1667, 0.3333, 0.1813], ["N", 0.3333, 0.6667, 0.1813], ["N", 0.3333, 0.1667, 0.1813], ["N", 0.5, 0.5, 0.1813], ["N", 0.6667, 0.8333, 0.1813], ["N", 0.5, 0.0, 0.1813], ["N", 0.6667, 0.3333, 0.1813], ["N", 0.8333, 0.6667, 0.1813], ["N", 0.8333, 0.1667, 0.1813], ["Ga", 0.0, 0.5, 0.2234], ["Ga", 0.1667, 0.8333, 0.2234], ["Ga", 0.0, 0.0, 0.2234], ["Ga", 0.1667, 0.3333, 0.2234], ["Ga", 0.3333, 0.6667, 0.2234], ["Ga", 0.3333, 0.1667, 0.2234], ["Ga", 0.5, 0.5, 0.2234], ["Ga", 0.6667, 0.8333, 0.2234], ["Ga", 0.5, 0.0, 0.2234], ["Ga", 0.6667, 0.3333, 0.2234], ["Ga", 0.8333, 0.6667, 0.2234], ["Ga", 0.8333, 0.1667, 0.2234], ["N", 0.1667, 0.6667, 0.2372], ["N", 0.3333, 1.0, 0.2372], ["N", 0.1667, 0.1667, 0.2372], ["N", 0.3333, 0.5, 0.2372], ["N", 0.5, 0.8333, 0.2372], ["N", 0.5, 0.3333, 0.2372], ["N", 0.6667, 0.6667, 0.2372], ["N", 0.8333, 1.0, 0.2372], ["N", 0.6667, 0.1667, 0.2372], ["N", 0.8333, 0.5, 0.2372], ["N", 0.0, 0.8333, 0.2372], ["N", 1.0, 0.3333, 0.2372], ["H", 0.3333, 1.0, 0.2591], ["H", 0.1667, 0.1667, 0.2591], ["H", 0.3333, 0.5, 0.2591], ["H", 0.5, 0.8333, 0.2591], ["H", 0.6667, 0.6667, 0.2591], ["H", 0.6667, 0.1667, 0.2591], ["H", 0.8333, 0.5, 0.2591], ["H", 0.0, 0.8333, 0.2591], ["H", 1.0, 0.3333, 0.2591], ["O", 0.0788, 0.8939, 0.7695], ["O", 0.9325, 0.5063, 0.7427], ["O", 0.2698, 0.6831, 0.693], ["B", 0.9707, 0.8853, 0.9024], ["O", 0.9477, 0.9969, 0.8995], ["La", 0.6639, 0.9756, 0.7636], ["O", 0.6033, 0.5581, 0.9174], ["O", 0.8461, 0.1942, 0.644], ["O", 0.0749, 0.7469, 0.9663], ["O", 0.7222, 0.1999, 0.7758], ["B", 0.8932, 0.8195, 0.6572], ["O", 0.4386, 0.3238, 0.9257], ["O", 0.3129, 0.0953, 0.959], ["O", 0.1061, 0.9171, 0.9091], ["O", 0.8277, 0.6922, 0.6432], ["B", 0.0281, 0.1643, 0.7623], ["O", 0.1387, 0.1352, 0.7636], ["O", 0.4076, 0.0586, 0.6835], ["O", 0.3423, 0.674, 0.8162], ["O", 0.6714, 0.049, 0.7149], ["O", 0.1606, 0.5177, 0.732], ["O", 0.392, 0.7215, 0.7383], ["O", 0.3599, 0.4415, 0.6836], ["B", 0.9623, 0.924, 0.8345], ["O", 0.4958, 0.9783, 0.9575], ["O", 0.4144, 0.5076, 0.8605], ["O", 0.6449, 0.8519, 0.6468], ["La", 0.5391, 0.389, 0.8759], ["B", 0.4156, 0.0844, 0.6549], ["La", 0.9394, 0.6585, 0.8594], ["B", 0.7193, 0.5051, 0.8152], ["La", 0.6265, 0.5805, 0.6844], ["O", 0.9645, 0.9504, 0.6449], ["La", 0.5837, 0.7232, 0.8313], ["O", 0.1159, 0.5846, 0.7785], ["B", 0.3678, 0.0034, 0.8724], ["O", 0.4893, 0.0352, 0.6392], ["O", 0.3506, 0.9755, 0.8442], ["La", 0.1134, 0.4256, 0.6825], ["La", 0.8594, 0.5697, 0.9352], ["O", 0.173, 0.7995, 0.6411], ["La", 0.9207, 0.3868, 0.7976], ["O", 0.3799, 0.1134, 0.888], ["O", 0.1451, 0.3001, 0.9579], ["La", 0.2199, 0.2658, 0.8319], ["La", 0.2317, 0.8206, 0.9323], ["B", 0.3177, 0.4671, 0.8822], ["B", 0.0777, 0.5722, 0.7485], ["B", 0.2526, 0.6711, 0.7224], ["O", 0.8587, 0.5601, 0.8105], ["La", 0.5168, 0.7175, 0.9294], ["O", 0.0652, 0.548, 0.6419], ["O", 0.5773, 0.756, 0.7063], ["O", 0.3958, 0.3889, 0.7954], ["B", 0.2117, 0.5855, 0.8283], ["O", 0.6685, 0.3526, 0.959], ["O", 0.4323, 0.984, 0.7774], ["B", 0.4699, 0.318, 0.8036], ["O", 0.3203, 0.5596, 0.902], ["O", 0.8715, 0.81, 0.6868], ["O", 0.1234, 0.9938, 0.7235], ["B", 0.4321, 0.1045, 0.7677], ["O", 0.8715, 0.7477, 0.8992], ["O", 0.7113, 0.8601, 0.9621], ["B", 0.3539, 0.4324, 0.6543], ["O", 0.3187, 0.6681, 0.9576], ["O", 0.5758, 0.3753, 0.7018], ["O", 0.7299, 0.3343, 0.6428], ["B", 0.8226, 0.3265, 0.8753], ["B", 0.5338, 0.9412, 0.8825], ["B", 0.4842, 0.6843, 0.7266], ["O", 0.623, 0.3947, 0.7985], ["O", 0.6797, 0.5511, 0.8392], ["La", 0.8729, 0.0439, 0.6924], ["O", 0.8158, 0.7208, 0.9644], ["La", 0.2905, 0.5057, 0.7749], ["O", 0.6153, 0.7148, 0.7793], ["O", 0.7629, 0.4008, 0.8878], ["O", 0.7344, 0.6507, 0.7427], ["La", 0.5735, 0.1275, 0.8222], ["O", 0.9042, 0.0702, 0.7496], ["O", 0.008, 0.0659, 0.8319], ["O", 0.8256, 0.8427, 0.843], ["O", 0.8531, 0.3211, 0.6844], ["O", 0.0502, 0.8699, 0.8326], ["O", 0.3539, 0.1564, 0.6438], ["La", 0.2058, 0.8245, 0.8012], ["O", 0.0563, 0.6204, 0.908], ["La", 0.6957, 0.2802, 0.7245], ["O", 0.4827, 0.5063, 0.9608], ["La", 0.092, 0.4327, 0.9235], ["O", 0.9657, 0.4513, 0.9605], ["B", 0.1156, 0.0079, 0.7525], ["O", 0.5838, 0.8506, 0.8832], ["O", 0.897, 0.2825, 0.8915], ["B", 0.8341, 0.853, 0.961], ["La", 0.5394, 0.1653, 0.9305], ["O", 0.6181, 0.0794, 0.8771], ["O", 0.1662, 0.7207, 0.736], ["O", 0.2244, 0.3691, 0.6413], ["O", 0.9626, 0.9714, 0.9623], ["B", 0.6249, 0.6457, 0.7559], ["B", 0.1843, 0.6821, 0.6427], ["O", 0.1278, 0.6364, 0.8376], ["La", 0.9664, 0.7436, 0.7284], ["O", 0.449, 0.1504, 0.7406], ["B", 0.8055, 0.2843, 0.6565], ["O", 0.4433, 0.2775, 0.8344], ["O", 0.1588, 0.4429, 0.8252], ["La", 0.4859, 0.879, 0.677], ["O", 0.2202, 0.3249, 0.8849], ["O", 0.0828, 0.2149, 0.6959], ["O", 0.3948, 0.9027, 0.8893], ["O", 0.8092, 0.2997, 0.8458], ["O", 0.3142, 0.69, 0.6397], ["O", 0.4809, 0.491, 0.6404], ["B", 0.5105, 0.457, 0.936], ["O", 0.0581, 0.2871, 0.7755], ["La", 0.8263, 0.0563, 0.8645], ["La", 0.3234, 0.2027, 0.7028], ["La", 0.181, 0.1484, 0.9265], ["O", 0.4145, 0.1752, 0.7905], ["O", 0.657, 0.9672, 0.8206], ["O", 0.4912, 0.5723, 0.7396]]}, "definitions": "The barrier for holes is the channel's valence edge less the insulator's, and that for electrons is the insulator's conduction edge less the channel's. By our own rule, the glass's valence edge passes over one filled level for every 20 anions, which in oxides usually puts it 0.2 to 0.7 eV under the highest, and with nitrogen can put it further. Its conduction edge passes over up to as many empty levels that are spread over fewer than ten atoms.", "run_times": ["r²SCAN and HSE06 on the channel's crystal (4 atoms): 11 s on 16 vCPUs (Intel Xeon).", "melt, quench and vibrations of the glass with PET-MAD, 6 runs (105 atoms): 2,543 to 3,599 s each on 4 vCPUs (AMD EPYC).", "r²SCAN relaxation of the glass in the DFT code, 6 runs (105 atoms): 509 to 1,582 s each on 16 vCPUs (AMD EPYC, Intel Xeon).", "levels of the glass in the DFT code, once with HSE06 and twice with dielectric-dependent PBE0, 6 runs (105 atoms): 310 to 677 s each on 16 vCPUs (AMD EPYC, Intel Xeon).", "melt and quench of the insulator on the channel with PET-MAD, 10 runs (292 atoms): 1,561 to 2,858 s each on 16 vCPUs (AMD EPYC).", "r²SCAN relaxation of the stack in the DFT code, 10 runs (382 atoms): 406 to 1,367 s each on 16 vCPUs (AMD EPYC, Intel Xeon)."]}